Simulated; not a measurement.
{"formula": "Ba2LaCrO6", "space_group": "C2/m", "property": "magnetocrystalline anisotropy and orbital moments", "method": {"name": "r²SCAN with spin–orbit coupling, by second variation with a local stand-in for r²SCAN's exchange–correlation kernel in the spins' response", "program": "dft", "known_error": "On insulators with first-row d³ or high-spin d⁵ ions in our tests, it missed the measured anisotropy by up to 0.35 meV per magnetic atom."}, "notes": ["The finest k-mesh has 1,176 points, with 166 empty bands and a smearing of 0.1 eV.", "An element's sites are numbered as they come in the structure.", "The remaining notes are on the crystal's structure and ground state.", "r²SCAN+U can choose the wrong magnetic order, or give one to a crystal that really has none.", "With a U, an order of the d orbitals can distort a crystal far more than it really does."], "caution": "Some of these results are doubtful; see the notes after them.", "structure": {"cell": {"a": 10.339, "b": 5.921, "c": 5.987, "beta": 124.99}, "sites": [["Ba", "4i", 0.247, 0, 0.7451], ["La", "2a", 0, 0, 0], ["Cr", "2d", 0, 0.5, 0.5], ["O", "4i", 0.2755, 0, 0.2432], ["O", "8j", 0.0173, 0.2764, 0.3001]], "relaxed_in": "r²SCAN+U (U = 1 eV on Cr)", "starting_structure": "a calculated one from the Alexandria database"}, "values": {"anisotropy_constant_MJ_per_m3": null}, "ground_state": {"method": "r²SCAN+U", "program": "dft", "energy_above_hull_meV_per_atom": 146, "magnetic_order": "ferromagnetic"}, "notes_on_the_results": {"notes": ["None of the figures below is given as a value, since r²SCAN loses the gap that the crystal has in its ground state.", "Spin–orbit coupling is added to the collinear state by second variation. In r²SCAN the spin moments within atomic spheres are Cr 0.98, O2 −0.04 μB. This calculation leaves out the U, so its moments and gap differ from the ground state's. The net spin moment gives μ₀M = 0.08 T.", "The easiest direction comes out as [1 0 0.56]. Spins along b cost 0.169 meV per magnetic atom more, and along [0.18 0 1], the hardest, 0.172. The barrier between the first two is K = 0.180 MJ/m³, to within about 0.051 from the k-points and their smearing.", "Orbital moments within atomic spheres, in second variation, with the spins along [1 0 0.56] and then along b, and positive where parallel to the atom's spin: Cr −0.044 and −0.027; O1 0.003 and 0.000 μB.", "The remaining notes are on the crystal's structure and ground state.", "The crystal's relaxation began in space group Fm-3m with 10 atoms in the primitive cell, and didn't keep that symmetry.", "In our tests on oxides of tetravalent or pentavalent Cr, so narrow a gap in r²SCAN with a U was typically a quarter of HSE06's. So it may be several times too narrow, though the only one that we could set against measurement was too wide."]}, "run_times": {"this_property": ["r²SCAN single point with force-theorem magnetic anisotropy, 3 runs (20 atoms, spin-polarised): from 68 s (64 k-points) to 3.5 min (147 k-points, 1,176-point k-mesh for the non-self-consistent bands) on 16 vCPUs, summing to 7.3 min.", "pymatgen, Ewald sums of magnetic dipoles: 1 s on 4 vCPUs (Intel Xeon).", "Together these used 2.0 vCPU-hours."]}}